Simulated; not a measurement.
{"material": "amorphous GeO₂", "defect": "Ta in place of Ge", "method": "These results are calculated by density functional theory, in the hybrid HSE06 unless a key names another functional. The film is modelled by 6 periodic cells, with no surface, which were chosen from 11 for a low energy and a wide gap. First the learned potential PET-MAD-S 1.6 quenched them from the melt at about 60 K/ps, with springs to keep hot anions from pairing. r²SCAN then aged each by keeping whichever of over 100 local disturbances lowered it, and r²SCAN+rVV10 relaxed it to zero stress. Plain r²SCAN then relaxed its atoms once more. Each site is a random Ge atom of a cell. The film only relaxes about the defect, and isn't melted or annealed with it, so an impurity that was there during growth may be bonded otherwise. Our plane-wave PAW DFT code relaxed each charge at fixed volume and spin, first in r²SCAN (500 eV) from distorted starts and from the neighbouring charges' structures, and then in HSE06 (450 eV) from the best of those, at the k-point (¼, ¼, ¼), with Γ too for the band edges. Spin–orbit coupling and zero-point motion are left out. Charged cells have Kumagai and Oba's correction, and vertical levels that of Gake et al., both in our own code, with the film's dielectric constants from perturbation theory in r²SCAN, at Γ in one to three of its cells.", "known_error": "In our tests, mostly on vacancies, H and main-group guests in oxides and nitrides, a site's thermodynamic level in HSE06 moved by 0.05 eV in VASP at the same structures (root mean square), by 0.2 in a cell four times as large, and by 0.2 with 60% more starts, which moved a mean of six sites by 0.1. Most hardly moved, and a few by 1 eV or more. Those starts moved HSE06's vertical levels by 0.4 eV, and formation energies in both HSE06 and r²SCAN by 0.2, apart from two sites in Si₃N₄. Where we compared them, HSE06's gaps of such cells lay from about 1.5 eV under measured ones (SiO₂ and AlN) to about 1 over (Nb₂O₅), so whether a level near an edge is in a real film's gap isn't settled.", "check_against_measurements": "In HSE06, eleven vertical levels in amorphous oxides were 0.9 eV from measured absorption, photoemission and detrapping energies (root mean square), which misses our bar of 0.6, though an absorption also has the attraction that these leave out. The error in a change was 1.2 eV, against 2.1 for predicting none. HSE06's thermodynamic levels in two silicate glasses failed against redox potentials in melts: under 80% of pairs were in order, and changes were worse than predicting none. A melt compensates each charge and these cells don't, and the errors follow the defect's charge, by about 1 eV for each unit.", "definitions": "A level is the Fermi level at which two relaxed charges are equal in energy, whatever barrier lies between them. A vertical level keeps the atoms of its first charge, and has no attraction between electron and hole. Each method's edges are its own highest filled and lowest empty levels of the same cell with nothing added. They can be tail states, and they and the film's own traps can lie on the miscoordinated atoms that a fast quench leaves. U is the level at which a charge gains an electron less that at which it loses one. It is given only at sites where every carrier is on or beside the defect, and the spin on the Ta changes in both steps with no bond between anions made or broken, so its mean needn't be the difference of the mean levels. A carrier counts as spread if under about half of it lies in a sphere of 15 atoms' volume. So small a cell can't hold a shallow, hydrogen-like state. A state with no unpaired electron is spin-restricted. Each method has its own state of each charge, which is the lowest that it found, except that one with a spread carrier has to be 0.7 eV lower to count, and one with a carrier trapped elsewhere 0.5 eV. Charges that weren't tried can be lower, as the film itself can trap further carriers. A bond is any contact within 0.45 Å of the covalent radii's sum that no third atom bridges at over 80°. Formation energies have the Fermi level at the method's own valence edge, and exchange atoms with bcc Ta and Ge. They leave out what the glass itself gained, where undoing the defect shows a gain. If the Ta held all the change, its formal valence would be the charge plus 4. An atom's spin or share is that in its Voronoi cell.", "charges_tried": ["+1", "0", "−1"], "site": "5 of 6", "place_angstrom": [4.36, 2.43, 10.8], "bonds_of_the_Ge_that_was_there_in_r2scan": "O at 1.74, O at 1.74, O at 1.76, O at 1.76 Å", "the_host_cells_atoms_by_number_of_bonds_in_r2scan": {"Ge": {"4": 36}, "O": {"2": 72}}, "structure_before_relaxing_made_from_the_r2scan_host": {"lattice_angstrom": [[12.326, -0.205, -0.277], [-0.206, 11.805, -0.128], [-0.279, -0.127, 11.4]], "positions_angstrom": {"Ge1": [4.34, 6.1, 3.84], "Ge2": [3.3, 0.14, 9.24], "Ge3": [2.19, 4.35, 8.9], "Ge4": [5.08, 2.06, 2.57], "Ge5": [4.16, 5.97, 7.0], "Ge6": [8.89, 7.92, 3.61], "Ge7": [11.45, 9.47, 8.55], "Ge8": [5.05, 1.23, 6.77], "Ge9": [7.1, 5.72, 4.65], "Ge10": [1.97, 9.57, 7.82], "Ge11": [6.59, 3.94, 7.17], "Ge12": [1.63, 4.59, 3.51], "Ge13": [11.07, 9.94, 3.8], "Ge14": [8.91, 7.89, 9.43], "Ge15": [0.25, 2.47, 1.56], "Ge16": [8.96, 4.91, 8.85], "Ge17": [4.72, 11.15, 3.91], "Ge18": [4.97, 8.71, 7.75], "Ge19": [1.49, 6.27, 11.2], "Ge20": [6.52, 8.93, 5.05], "Ge21": [4.21, 7.78, 1.2], "Ge22": [-0.07, 11.8, -0.16], "Ge23": [9.91, 2.14, 8.42], "Ge24": [1.78, 11.07, 4.94], "Ge25": [0.57, 1.84, 8.25], "Ge26": [-0.16, 6.57, 2.27], "Ge27": [1.33, 9.04, 0.97], "Ge28": [6.85, 10.15, 9.62], "Ge29": [10.08, 4.5, 0.68], "Ge30": [7.22, 1.48, 10.13], "Ge31": [10.77, -0.15, 6.56], "Ge32": [2.85, 2.35, 4.96], "Ge33": [10.52, 0.23, 1.87], "Ge34": [8.05, 2.21, 1.78], "Ge35": [7.4, 8.48, 0.58], "O36": [3.23, 10.33, 4.32], "O37": [3.37, 3.57, 9.93], "O38": [3.03, 5.42, 2.92], "O39": [0.95, 1.52, 0.26], "O40": [9.11, 6.57, 8.31], "O41": [0.83, 5.72, 1.1], "O42": [0.9, 7.92, 10.92], "O43": [11.26, 3.22, 0.68], "O44": [4.82, 0.31, 2.57], "O45": [10.51, 10.1, 7.22], "O46": [8.13, 7.38, 10.91], "O47": [8.25, 8.95, 4.89], "O48": [11.92, 1.11, 2.44], "O49": [7.26, 4.5, 8.68], "O50": [7.61, 4.64, 5.91], "O51": [4.96, 4.43, 6.87], "O52": [0.27, 5.69, 3.72], "O53": [1.84, 3.76, 5.03], "O54": [7.19, -0.01, 9.24], "O55": [3.48, 6.52, 0.2], "O56": [4.59, 0.12, 8.04], "O57": [5.86, 2.55, 9.88], "O58": [3.05, 9.11, 1.33], "O59": [0.45, 8.76, 8.11], "O60": [2.81, 5.73, 8.04], "O61": [5.49, 0.42, 5.3], "O62": [8.57, 6.21, 3.86], "O63": [5.26, 9.51, 9.26], "O64": [1.95, 0.91, 4.52], "O65": [11.51, 1.82, 9.05], "O66": [6.77, 2.4, 2.94], "O67": [8.04, 8.41, 2.18], "O68": [6.19, 7.2, 5.11], "O69": [1.93, 1.17, 9.05], "O70": [0.47, 10.14, 4.3], "O71": [5.85, 9.59, 6.51], "O72": [3.6, 6.4, 5.4], "O73": [4.69, 7.49, 2.85], "O74": [10.52, 8.55, 9.69], "O75": [5.76, 5.04, 3.75], "O76": [10.76, 0.04, 0.12], "O77": [9.85, 3.79, 7.83], "O78": [0.74, 10.65, 0.89], "O79": [4.7, 2.92, 1.1], "O80": [6.48, 2.19, 7.13], "O81": [3.96, 0.72, 10.73], "O82": [5.35, 7.01, 7.78], "O83": [0.32, 8.25, 2.21], "O84": [8.77, 2.19, 9.74], "O85": [7.5, 10.12, -0.07], "O86": [5.73, 8.04, 0.39], "O87": [-0.04, 0.96, 6.87], "O88": [5.91, 9.89, 3.72], "O89": [9.18, 1.11, 2.51], "O90": [10.6, 8.24, 3.83], "O91": [9.54, 0.94, 7.18], "O92": [7.43, 1.29, 0.43], "O93": [7.95, 9.15, 8.67], "O94": [2.52, 10.31, 9.31], "O95": [3.27, 8.54, 7.31], "O96": [9.59, 4.95, 10.46], "O97": [1.19, 3.42, 7.83], "O98": [1.78, 10.89, 6.68], "O99": [1.07, 5.17, 9.96], "O100": [1.54, 3.29, 2.34], "O101": [10.51, 5.95, 1.6], "O102": [3.54, 2.09, 6.54], "O103": [10.4, 10.38, 2.26], "O104": [-0.26, 11.12, 9.6], "O105": [10.32, 11.2, 4.77], "O106": [8.61, 3.82, 1.36], "O107": [4.12, 2.75, 3.84], "Ta108": [4.36, 2.43, 10.8]}}, "gap_in_hse06_ev": 5.19, "gap_in_r2scan_ev": 3.9, "levels": [{"charges": "+1/0", "above_valence_edge_in_hse06_ev": 4.9, "below_conduction_edge_in_hse06_ev": 0.3, "above_valence_edge_in_r2scan_ev": 3.97}, {"charges": "0/−1", "above_valence_edge_in_hse06_ev": 4.92, "below_conduction_edge_in_hse06_ev": 0.27, "above_valence_edge_in_r2scan_ev": 3.94}], "vertical_levels": [{"from_charge": "0", "to_charge": "+1", "above_valence_edge_in_hse06_ev": 3.37, "below_conduction_edge_in_hse06_ev": 1.82}, {"from_charge": "−1", "to_charge": "0", "above_valence_edge_in_hse06_ev": 1.83, "below_conduction_edge_in_hse06_ev": 3.36}], "u_by_charge_in_hse06_ev": {"0": 0.03}, "states_in_hse06": [{"charge": "+1", "unpaired_electrons": 0, "lowest_of_the_charges_tried_at_fermi_levels": "below 4.90 eV", "formation_energy_in_r2scan_ev": -6.21, "correction_included_in_hse06_ev": 0.39, "bonds_of_the_added_Ta": "O at 1.83, O at 1.84, O at 1.84, O at 1.85 Å", "unpaired_electrons_tried_in_either_method": [0], "starts": {"HSE06": 2, "r²SCAN": 8}, "largest_force_ev_per_angstrom": 0.01, "relaxed_positions_of_atoms_that_moved_over_0.15_angstrom": {"Ge3": [2.02, 4.48, 8.78], "Ge4": [5.18, 2.06, 2.78], "O37": [3.19, 3.66, 9.85], "O60": [2.72, 5.77, 7.9], "O79": [4.73, 2.86, 1.26], "O81": [3.82, 0.75, 10.67], "O99": [0.96, 5.32, 9.86], "O106": [8.71, 3.8, 1.48], "O107": [4.18, 2.75, 4.0]}}, {"charge": "0", "unpaired_electrons": 1, "carriers": "on or beside the defect", "lowest_of_the_charges_tried_at_fermi_levels": "above 4.90 eV and below 4.92 eV", "formation_energy_in_r2scan_ev": -2.24, "bonds_of_the_added_Ta": "O at 1.89, O at 1.89, O at 1.96, O at 1.96, O at 2.66 Å", "atoms_with_most_spin": [{"atom": "Ta108", "spin": 0.73}], "other_minima": [{"uncorrected_energy_over_this_in_hse06_ev": 0.38, "unpaired_electrons": 1, "carriers": "some spread over the cell"}], "unpaired_electrons_tried_in_either_method": [1], "starts": {"HSE06": 3, "r²SCAN": 10}, "largest_force_ev_per_angstrom": 0.023, "relaxed_positions_of_atoms_that_moved_over_0.15_angstrom": {"Ge3": [2.09, 4.51, 8.81], "Ge4": [4.99, 2.02, 2.69], "Ge15": [0.11, 2.52, 1.54], "Ge30": [7.14, 1.56, 9.9], "Ge33": [10.36, 0.18, 1.74], "Ge34": [7.9, 2.21, 1.68], "O37": [3.31, 3.87, 9.88], "O38": [3.05, 5.25, 2.9], "O43": [11.37, 3.39, 0.42], "O48": [11.5, 1.34, 2.38], "O49": [7.28, 4.42, 8.55], "O57": [5.72, 2.43, 9.38], "O60": [2.7, 5.75, 7.79], "O69": [2.05, 1.18, 9.15], "O77": [9.99, 3.85, 7.99], "O79": [4.38, 2.78, 1.25], "O80": [6.51, 2.16, 6.88], "O81": [4.22, 0.64, 10.7], "O89": [8.77, 0.76, 2.05], "O92": [7.02, 1.84, 0.21], "O96": [9.18, 4.92, 10.59], "O99": [0.99, 5.41, 9.82], "O100": [1.37, 3.23, 2.45], "O106": [8.81, 3.69, 1.63], "O107": [4.15, 2.71, 4.03], "Ta108": [4.37, 2.59, 10.78]}}, {"charge": "−1", "unpaired_electrons": 0, "carriers": "on or beside the defect", "lowest_of_the_charges_tried_at_fermi_levels": "above 4.92 eV", "formation_energy_in_r2scan_ev": 1.7, "correction_included_in_hse06_ev": 0.15, "bonds_of_the_added_Ta": "O at 1.78, O at 1.89, O at 1.91, O at 2.03, Ge at 2.58 Å", "other_minima": [{"uncorrected_energy_over_this_in_hse06_ev": 0.92, "unpaired_electrons": 2, "carriers": "some away from the defect"}, {"uncorrected_energy_over_this_in_hse06_ev": 1.01, "unpaired_electrons": 2, "carriers": "some away from the defect"}, {"uncorrected_energy_over_this_in_hse06_ev": 1.26, "unpaired_electrons": 0, "carriers": "some spread over the cell"}], "unpaired_electrons_tried_in_either_method": [0, 2], "starts": {"HSE06": 5, "r²SCAN": 18}, "largest_force_ev_per_angstrom": 0.027, "relaxed_positions_of_atoms_that_moved_over_0.15_angstrom": {"Ge2": [3.18, 0.31, 9.33], "Ge4": [5.03, 1.94, 2.66], "Ge17": [4.74, 11.07, 4.04], "Ge20": [6.56, 8.88, 5.19], "Ge23": [9.88, 2.2, 8.23], "Ge25": [0.49, 1.91, 8.04], "Ge31": [10.72, -0.08, 6.43], "O37": [3.42, 3.31, 9.68], "O44": [4.82, 0.2, 2.71], "O50": [7.58, 4.51, 5.82], "O51": [4.99, 4.53, 6.76], "O57": [6.09, 2.66, 10.07], "O65": [11.46, 1.86, 8.87], "O66": [6.71, 2.38, 2.78], "O69": [1.71, 0.88, 8.55], "O70": [0.48, 10.24, 4.01], "O79": [4.35, 2.6, 1.2], "O81": [5.27, 0.43, 11.1], "O84": [8.76, 2.28, 9.54], "O87": [-0.2, 1.16, 6.62], "O88": [5.95, 9.84, 3.86], "O89": [9.26, 1.23, 2.7], "O91": [9.47, 1.01, 7.01], "O92": [8.08, 1.28, 0.4], "O93": [7.81, 9.12, 8.77], "O98": [1.44, 10.73, 6.56], "O99": [1.2, 5.04, 10.0], "O104": [-0.41, 11.17, 9.6], "O106": [8.66, 3.88, 1.49], "Ta108": [4.46, 1.99, 10.82]}}]}